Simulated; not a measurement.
{"formula": "Li2CuCl4", "space_group": "C2/m", "property": "altermagnetism and spin splitting", "method": {"name": "r²SCAN+U (U = 3 eV on Cu)", "program": "dft", "known_error": "Its classing of a given order agreed with a second analysis for all 137 antiferromagnets in our tests, so it is as sure as the calculated order and structure."}, "notes": ["The remaining notes are on the crystal's structure and ground state.", "In our tests on five chlorides and bromides, the gap in r²SCAN with a U was up to 1.5 eV too narrow.", "r²SCAN+U can choose the wrong magnetic order, or give one to a crystal that really has none."], "values": {"is_altermagnet": false, "largest_spin_moment_within_a_sphere_μB": 0.6}, "structure": {"cell": {"a": 7.347, "b": 9.919, "c": 3.683, "beta": 93.72}, "sites": [["Li", "4e", 0.25, 0.25, 0], ["Cu", "2c", 0, 0, 0.5], ["Cl", "4h", 0, 0.235, 0.5], ["Cl", "4i", 0.2379, 0, 0.9375]], "relaxed_in": "r²SCAN+U (U = 3 eV on Cu)", "starting_structure": "a calculated one, made by putting other elements into a structure from the Materials Project or the Crystallography Open Database and relaxing it with the learned potential PET-OMat"}, "ground_state": {"method": "r²SCAN+U", "program": "dft", "energy_above_hull_meV_per_atom": 9, "magnetic_order": "antiferromagnetic"}, "notes_on_the_results": {"notes": ["In the calculated order, spins are opposed in all of the Cu–Cu pairs at 3.68 Å. The real crystal's pattern can be another.", "It isn't an altermagnet, since a translation takes one spin's atoms to the other's, which makes the two spins' bands the same at every k-point. None of the orders that were searched is one."]}}